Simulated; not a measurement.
{"formula": "Y3O3S", "space_group": "R-3", "property": "lattice thermal conductivity", "of": {"temperature_K": 300}, "method": {"name": "the phonons' Boltzmann equation with three-phonon, four-phonon and isotope scattering, and wave-like tunnelling between branches, on forces from r²SCAN", "program": "The DFT code, phono3py 4.13 and FourPhonon 1.3, with our own scripts for the force constants", "known_error": "In our test of r²SCAN near 300 K on 44 crystals that are bonded in three dimensions, it lay typically 13% above single crystals' measured values and 50% above polycrystals', and one in ten was off by a factor of 2."}, "notes": ["The conductivity is a mean over directions, for the perfect lattice as it is at 0 K, whether or not that survives to this temperature.", "The force constants were fitted to the forces in 100 randomly displaced supercells, with Born charges found by perturbation theory with r²SCAN.", "The strongest bonds set the cubic forces' share, which says little of a loosely held atom.", "The carriers' medians are weighted by the heat that each mode carries, and that of the free path needn't be the product of the other two. These medians follow whichever modes still carry the heat, so more scattering can raise them.", "Branches are counted from the lowest at each wavevector.", "The phonons' mesh has 729 wavevectors, and a listed mode's share of the heat is that of all its equivalent wavevectors together. The modes nearest Γ also stand for the longer waves that the mesh misses, so their shares, and those of the lowest frequencies, depend on the mesh.", "Tunnelling between branches is in the conductivity, and is left out of the shares of the heat and of the medians.", "The crystal is taken as perfectly ordered, and any mixing of its elements on one kind of site, as in a solid solution, would usually lower the conductivity, and greatly if their masses differ widely.", "Wavevectors q are in the reciprocal axes of the conventional cell."], "structure": {"cell": {"a": 6.538, "c": 19.648}, "sites": [["Y", "18f", -0.0003, 0.3337, 0.427], ["O", "18f", 0.0009, 0.6695, 0.1228], ["S", "6c", 0, 0, 0.3332]], "relaxed_in": "r²SCAN", "starting_structure": "a calculated one from the Alexandria database"}, "values": {"conductivity_W_per_m_K": 12, "conductivity_by_axis_W_per_m_K": {"a": 14, "b": 14, "c": 8.8}, "isotopically_pure_conductivity_W_per_m_K": 12, "conductivity_in_100_nm_grains_W_per_m_K": 6.8, "conductivity_by_axis_within_one_100_nm_grain_W_per_m_K": {"a": 8.2, "b": 8.2, "c": 4.1}, "frequency_below_which_heat_is_carried_in_100_nm_grains_cm-1": {"50%": 93, "90%": 190}, "percent_of_heat_by_the_lowest_three_branches_in_100_nm_grains": 65, "lattice_thermal_diffusivity_mm2_per_s": 6.0, "isochoric_heat_capacity_MJ_per_m3_K": 2.01, "heat_carriers": {"median_free_path_nm": 67, "median_speed_km_per_s": 3.3, "median_lifetime_ps": 20, "percent_of_heat_capacity_that_carries_half_the_heat": 1.3}, "frequency_below_which_heat_is_carried_cm-1": {"50%": 72, "90%": 156}, "percent_of_heat_by_frequency_cm-1": {"0 to 40": 14, "40 to 60": 26, "60 to 80": 19, "80 to 100": 14, "100 to 120": 9, "120 to 140": 6, "140 to 160": 4, "160 to 180": 3, "180 to 200": 2, "over 200": 5}, "percent_of_heat_by_branch": {"1": 26, "2": 23, "3": 30, "4": 2, "5": 3, "6": 2, "7 to 42": 14}, "modes_that_carry_the_most_heat": [{"branch": 3, "at": "q = (1/9, 0, 0)", "equivalent_wavevectors": 6, "frequency_cm-1": 42, "speed_km_per_s": 6.4, "lifetime_ps": 86, "percent_of_heat": 7.7}, {"branch": 3, "at": "q = (0, 0, 1/3)", "equivalent_wavevectors": 2, "frequency_cm-1": 34, "speed_km_per_s": 5.9, "lifetime_ps": 150, "percent_of_heat": 3.5}, {"branch": 1, "at": "q = (2/9, −1/9, 1/3)", "equivalent_wavevectors": 6, "frequency_cm-1": 44, "speed_km_per_s": 3.3, "lifetime_ps": 160, "percent_of_heat": 2.6}, {"branch": 3, "at": "q = (0, 1/9, 1/3)", "equivalent_wavevectors": 6, "frequency_cm-1": 54, "speed_km_per_s": 6.0, "lifetime_ps": 35, "percent_of_heat": 2.4}, {"branch": 3, "at": "q = (1/9, 0, 1/3)", "equivalent_wavevectors": 6, "frequency_cm-1": 54, "speed_km_per_s": 6.0, "lifetime_ps": 34, "percent_of_heat": 2.3}, {"branch": 2, "at": "q = (0, 1/9, 1/3)", "equivalent_wavevectors": 6, "frequency_cm-1": 31, "speed_km_per_s": 3.5, "lifetime_ps": 86, "percent_of_heat": 2.0}, {"branch": 2, "at": "q = (1/9, 0, 1/3)", "equivalent_wavevectors": 6, "frequency_cm-1": 31, "speed_km_per_s": 3.5, "lifetime_ps": 83, "percent_of_heat": 1.9}, {"branch": 2, "at": "q = (1/9, 0, 0)", "equivalent_wavevectors": 6, "frequency_cm-1": 25, "speed_km_per_s": 3.8, "lifetime_ps": 42, "percent_of_heat": 1.3}], "heat_capacity_weighted_anharmonic_linewidth_percent_of_frequency": 1.2, "cubic_forces_at_classical_thermal_displacements_percent_of_harmonic": 14, "four_phonon_percent_of_heat_carrying_phonons_scattering": 3, "tunnelling_percent_of_conductivity": 2}, "ground_state": {"method": "r²SCAN", "program": "dft", "energy_above_hull_meV_per_atom": 28, "magnetic_order": "none"}, "notes_on_the_results": {"notes": ["The conductivity would be 3% higher without four-phonon scattering, and 1% lower in the relaxation-time approximation.", "Our own correction for the longest sound waves, which phono3py's mesh samples poorly, gives 11% of the conductivity.", "The grains' walls are taken to scatter every phonon. The conductivity in grains includes 0.29 W/(m K) of tunnelling, which was calculated again with the walls' scattering added to the modes' widths. The values by axis within one grain include tunnelling.", "By the fitted force constants, the lowest optical mode at Γ is 132 cm⁻¹, with 96% of its kinetic energy on Y; and the lowest mode of the waves that double the cell, at q = (0, 0, 3/2), is 72 cm⁻¹, moving the atoms mostly perpendicular to c, with 87% of its kinetic energy on Y and 13% on O. A mode can be low because its atoms are heavy, so these shares needn't show which atom is held most loosely.", "A separate calculation of its harmonic spectrum, by frozen waves, found no imaginary mode at its own wavevectors.", "The remaining notes are on the crystal's structure and ground state.", "At its size, the gap in r²SCAN is typically 20 to 40% too narrow, by our tests, and can be under half the real one."]}, "run_times": {"this_property": ["Drawing of randomly displaced supercells: 2 s on 4 vCPUs (AMD EPYC).", "r²SCAN single point, 104 runs: from 7 s (42 atoms, 12 k-points) to 25 s (70 atoms, 9 k-points) on 16 vCPUs (AMD EPYC), summing to 24 min.", "r²SCAN DFPT permittivity and Born charges with their ground state (14 atoms, 100 k-points, further k-points of its own for the field's response): 22 s on 16 vCPUs (AMD EPYC).", "phono3py and FourPhonon, phonon Boltzmann transport with three-phonon scattering and randomly sampled four-phonon processes, after a fit of force constants to given forces (14 atoms, 729 three-phonon q-points): 9.7 min on 16 vCPUs (AMD EPYC).", "Together these used 9.0 vCPU-hours."]}}